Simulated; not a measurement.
{"formula": "P2O5", "space_group": "Pnma", "property": "spin–orbit splittings at the band edges", "method": {"name": "r²SCAN with spin–orbit coupling", "program": "dft", "known_error": "In our tests on 11 semiconductors with no atom heavier than tellurium, r²SCAN's split-off energies were typically 5% under the measured ones (in Carrier and Wei, arXiv:cond-mat/0403409), while its gaps are usually too narrow, and its spin splittings have had only one test against measurement (Sakano et al., arXiv:1205.3005)."}, "notes": ["The bands, and so the gap, were made self-consistent with spin–orbit coupling, with no atom moved.", "The crystal has an inversion, which with time reversal keeps every level twofold, so no band's spins are split.", "Coordinates of k are in the reciprocal axes of the conventional cell.", "The remaining notes are on the crystal's structure and ground state.", "The gap in r²SCAN+rVV10 is typically 20 to 30% too narrow, by our tests."], "values": {"r²SCAN_gap_without_the_coupling_eV": 6.22, "r²SCAN_gap_with_the_coupling_eV": 6.22, "valence_top_at": "near k = (0.29, 0, 0.32)", "conduction_bottom_at": "Γ", "valence_spin_splitting_meV": 0, "valence_spin_splitting_coefficient_α_eV_Å": 0, "conduction_spin_splitting_meV": 0, "conduction_spin_splitting_coefficient_α_eV_Å": 0}, "measured": ["Measured on P2O5 (amorphous): optical gap 8.6 eV (UV absorption edge)."], "structure": {"cell": {"a": 9.1, "b": 4.899, "c": 7.107}, "sites": [["P", "4c", 0.0943, 0.25, 0.1582], ["P", "4c", 0.2619, 0.25, 0.7973], ["O", "4c", 0.1426, 0.25, 0.6635], ["O", "4c", 0.2257, 0.25, 0.0147], ["O", "4c", 0.4443, 0.25, 0.4133], ["O", "8d", 0.1299, 0.0017, 0.2905]], "relaxed_in": "r²SCAN+rVV10", "starting_structure": "a measured one from the Crystallography Open Database"}, "ground_state": {"method": "r²SCAN+rVV10", "program": "dft", "energy_above_hull_meV_per_atom": 0, "magnetic_order": "none"}, "notes_on_the_results": {"notes": ["Without the coupling, neither edge is a threefold level that lies clear of the other bands, so no split-off energy is given."]}, "run_times": {"this_property": ["r²SCAN single point (28 atoms, 36 k-points): 10 s on 4 vCPUs (Intel Xeon).", "r²SCAN single point (28 atoms, 120 k-points): 5 s on 16 vCPUs (AMD EPYC).", "r²SCAN single point with band energies, 2 runs (28 atoms, 36 k-points): 8 s (bands at 65 k-points) and 8 s (bands at 20 k-points) on 16 vCPUs (AMD EPYC).", "r²SCAN+SOC single point with band energies (28 atoms, 36 k-points, with a search for the band edges): 3.8 min on 16 vCPUs (AMD EPYC).", "Together these used 68 vCPU-minutes."]}}